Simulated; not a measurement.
{"pair": "Cl–Cd", "atomic_numbers": [17, 48], "series": ["Short-range repulsion between Cl and another atom", "Short-range repulsion between Cd and another atom"], "about": "The energy of two neutral atoms as they're pushed together, over that of the separate atoms in the same method. It sets how an ion scatters and slows in plasma etching, sputtering and implantation. Each value is that of the lowest electronic state found with the nuclei at rest. A real collision can be too fast to stay in that state, and can eject electrons, and in a solid the neighbours change the last few eV.", "method": "All-electron calculations in PySCF, spin-unrestricted, with scalar relativity (spin-free X2C), Gaussian nuclei, density fitting and no spin–orbit coupling. The basis is Dyall's uncontracted all-electron triple-zeta one, to which we added even-tempered diffuse functions, and d and f functions in its gaps. It has no counterpoise correction. Of the functionals, r²SCAN is the main one, and only ωB97M-V has a term for dispersion.", "search": "At each distance r²SCAN searched the spins and the numbers of filled σ, π, δ and φ orbitals, in the like double-zeta basis, with real orbitals and the symmetry C2v. It moved one electron at a time, tried the neighbouring distances' configurations and orbitals, and tried opposite spins on the two atoms. The other methods ranked up to twelve of its configurations within 2 eV of its lowest, in that basis. Its own lowest few and each of theirs were then run in the triple-zeta basis, where each method gives its lowest. They all start from r²SCAN's orbitals, so they can miss a state that it puts higher or lacks, as where Hartree–Fock would part the two spins further, or slide into another of the same symmetry. No solution's stability was tested, so one may be a saddle point, and too high. For each free atom, up to eight within 2 eV were run in every method. A d-block atom was also run from every high-spin filling of its s and d orbitals, and of their hybrids. Under about 100 eV, Hartree–Fock then made a like search of its own for the pair, and gives the lower of its two results. MP2 and CCSD(T) weren't run on that search's states.", "correlated_methods": "CCSD(T) is unrestricted MP2 in the triple-zeta basis, plus the difference between CCSD(T) and MP2 in the double-zeta one, without its highest empty orbitals. For the pair it's the lowest over the configurations that are lowest in r²SCAN, ωB97M-V or MP2. A run with an amplitude over 0.6 has broken down, and isn't counted, for the pair or for an atom. CCSD(T) also needs the same Hartree–Fock determinant in both bases. So under 100 eV it isn't given where a jump in the difference between their MP2 correlation energies suggests otherwise, as at about 0.2% of points. MP2 and CCSD(T) correlate the outer 27 of the 65 electrons, and are given only at distances where a gap still lies between those and the rest. In MP2 tests of four heavy pairs that freeze shallow shells, that raised the repulsion by up to 4% at 20 to 110 eV, and by up to 16% at a few eV.", "formulas": "ZBL, Kr–C and Molière aren't calculations of this pair. They're the general screened Coulomb formulas that simulators of sputtering and implantation use, with the last two on Firsov's screening length, as in SDTrimSP's manual (Mutzke et al., report IPP 2019-02).", "numerical_checks": "A sample of 89 pairs was searched again, about twice as widely. Atoms with open d shells are the hardest to search, and there is one such atom in 39 of those pairs, and two in 14. Of the sample's 1845 distances, the second search was over 0.05 eV lower at 5 (at worst by 0.08 eV, for Mg–La at 2.2 Å, or 4% of its energy of 2.11 eV), and the first at 4 (at worst by 0.12 eV, for Br–Zr at 2 Å, or 7.1% of its energy of -1.67 eV). At 24 test geometries of 12 pairs, a much finer grid, exact integrals on the same density, and dropping fewer nearly dependent functions each moved r²SCAN's repulsion by at most 0.004 eV, and at most 0.7%.", "lab_check": "This sort of pair hasn't been checked against measurements, which we have only for pairs of noble gases. Pairs of noble gases missed our check against 26 curves of 14 pairs, which were fitted to the scattering of fast beams between 1954 and 1974, and mostly come from one review (Leonas, Sov. Phys. Usp. 15, 266 (1973)). At the middles of those curves, from 0.4 to 78 eV, r²SCAN's closest approach is off by a mean 5.4% (the mark was 5%, the signed mean is +3.7% and the worst 13%), CCSD(T)'s by 5.4% and the ZBL formula's by 9.7%. In its changes between pairs, of a mean 0.61 Å, r²SCAN is off by 21% (the mark was a third), with the right sign in 219 of the 222 over 0.1 Å.", "doubts": ["Some of these results are doubtful; see the notes after them."], "free_atoms_in_r²SCAN": {"Cl": {"spin": 1, "highest_filled_level_eV": -8.44}, "Cd": {"spin": 0, "highest_filled_level_eV": -5.84}}, "energies_eV": [{"distance_Å": 0.25, "r²SCAN": 8635.2, "LDA": 8614.0, "PBE0": 8631.4, "ωB97M-V": 8636.2, "Hartree–Fock": 8647.9, "ZBL": 8680.8, "Kr–C": 8523.4, "Molière": 8512.4}, {"distance_Å": 0.3, "r²SCAN": 5761.7, "LDA": 5742.7, "PBE0": 5758.9, "ωB97M-V": 5763.1, "Hartree–Fock": 5776.3, "MP2": 5770.0, "CCSD(T)": 5771.3, "ZBL": 5641.3, "Kr–C": 5576.1, "Molière": 5761.2}, {"distance_Å": 0.35, "r²SCAN": 3963.7, "LDA": 3948.9, "PBE0": 3961.4, "ωB97M-V": 3964.5, "Hartree–Fock": 3974.0, "MP2": 3970.0, "CCSD(T)": 3970.5, "ZBL": 3825.6, "Kr–C": 3798.4, "Molière": 4080.9}, {"distance_Å": 0.4, "r²SCAN": 2770.7, "LDA": 2758.7, "PBE0": 2769.0, "ωB97M-V": 2771.4, "Hartree–Fock": 2778.7, "MP2": 2773.9, "CCSD(T)": 2774.9, "ZBL": 2682.2, "Kr–C": 2668.4, "Molière": 2985.2}, {"distance_Å": 0.45, "r²SCAN": 1998.3, "LDA": 1987.9, "PBE0": 1997.2, "ωB97M-V": 1999.2, "Hartree–Fock": 2005.6, "MP2": 2001.1, "CCSD(T)": 2002.0, "ZBL": 1931.6, "Kr–C": 1921.4, "Molière": 2235.0}, {"distance_Å": 0.5, "r²SCAN": 1480.0, "LDA": 1470.7, "PBE0": 1478.8, "ωB97M-V": 1480.7, "Hartree–Fock": 1486.3, "MP2": 1482.4, "CCSD(T)": 1483.2, "ZBL": 1422.0, "Kr–C": 1412.2, "Molière": 1702.3}, {"distance_Å": 0.6, "r²SCAN": 866.8, "LDA": 859.4, "PBE0": 866.1, "ωB97M-V": 867.6, "Hartree–Fock": 872.8, "MP2": 868.9, "CCSD(T)": 869.7, "ZBL": 811.5, "Kr–C": 801.6, "Molière": 1024.1}, {"distance_Å": 0.7, "r²SCAN": 520.8, "LDA": 515.1, "PBE0": 520.3, "ωB97M-V": 521.4, "Hartree–Fock": 525.6, "MP2": 522.1, "CCSD(T)": 522.9, "ZBL": 487.9, "Kr–C": 479.1, "Molière": 636.9}, {"distance_Å": 0.8, "r²SCAN": 309.5, "LDA": 305.3, "PBE0": 309.3, "ωB97M-V": 310.1, "Hartree–Fock": 313.1, "MP2": 310.1, "CCSD(T)": 310.9, "ZBL": 304.9, "Kr–C": 297.7, "Molière": 405.1}, {"distance_Å": 0.9, "r²SCAN": 188.9, "LDA": 185.7, "PBE0": 188.9, "ωB97M-V": 189.6, "Hartree–Fock": 192.0, "MP2": 189.2, "CCSD(T)": 189.9, "ZBL": 196.4, "Kr–C": 190.5, "Molière": 261.9}, {"distance_Å": 1.0, "r²SCAN": 119.5, "LDA": 116.9, "PBE0": 119.6, "ωB97M-V": 120.1, "Hartree–Fock": 122.4, "MP2": 119.5, "CCSD(T)": 120.3, "ZBL": 129.6, "Kr–C": 124.7, "Molière": 171.6}, {"distance_Å": 1.1, "r²SCAN": 77.8, "LDA": 75.6, "PBE0": 77.94, "ωB97M-V": 78.34, "Hartree–Fock": 80.64, "MP2": 77.67, "CCSD(T)": 78.52, "ZBL": 87.3, "Kr–C": 83.06, "Molière": 113.5}, {"distance_Å": 1.2, "r²SCAN": 51.3, "LDA": 49.41, "PBE0": 51.46, "ωB97M-V": 51.8, "Hartree–Fock": 54.02, "MP2": 51.17, "CCSD(T)": 51.96, "ZBL": 59.91, "Kr–C": 56.07, "Molière": 75.72}, {"distance_Å": 1.3, "r²SCAN": 33.7, "LDA": 32.07, "PBE0": 33.87, "ωB97M-V": 34.16, "Hartree–Fock": 36.2, "MP2": 33.62, "CCSD(T)": 34.33, "ZBL": 41.79, "Kr–C": 38.25, "Molière": 50.87}, {"distance_Å": 1.4, "r²SCAN": 21.7, "LDA": 20.32, "PBE0": 21.88, "ωB97M-V": 22.11, "Hartree–Fock": 23.92, "MP2": 21.67, "CCSD(T)": 22.3, "ZBL": 29.6, "Kr–C": 26.31, "Molière": 34.38}, {"distance_Å": 1.5, "r²SCAN": 13.47, "LDA": 12.32, "PBE0": 13.65, "ωB97M-V": 13.83, "Hartree–Fock": 15.38, "MP2": 13.49, "CCSD(T)": 14.02, "ZBL": 21.26, "Kr–C": 18.23, "Molière": 23.36}, {"distance_Å": 1.6, "r²SCAN": 7.856, "LDA": 6.906, "PBE0": 8.025, "ωB97M-V": 8.155, "Hartree–Fock": 9.456, "MP2": 7.914, "CCSD(T)": 8.356, "ZBL": 15.46, "Kr–C": 12.7, "Molière": 15.94}, {"distance_Å": 1.8, "r²SCAN": 1.545, "LDA": 0.918, "PBE0": 1.701, "ωB97M-V": 1.743, "Hartree–Fock": 2.626, "MP2": 1.689, "CCSD(T)": 1.973, "ZBL": 8.465, "Kr–C": 6.245, "Molière": 7.504}, {"distance_Å": 2.0, "r²SCAN": -1.116, "LDA": -1.523, "PBE0": -0.967, "ωB97M-V": -0.977, "Hartree–Fock": -0.37, "MP2": -0.885, "CCSD(T)": -0.715, "ZBL": 4.819, "Kr–C": 3.115, "Molière": 3.577}, {"distance_Å": 2.2, "r²SCAN": -2.048, "LDA": -2.318, "PBE0": -1.901, "ωB97M-V": -1.929, "Hartree–Fock": -1.483, "MP2": -1.733, "CCSD(T)": -1.639, "ZBL": 2.832, "Kr–C": 1.57, "Molière": 1.723}], "closest_approach": {"about": "The turning point of a head-on collision with that energy in the centre-of-mass frame, by interpolating each method's energies.", "values": [{"energy_eV": 1, "distance_Å": {"r²SCAN": 1.829, "LDA": 1.795, "PBE0": 1.838, "ωB97M-V": 1.839, "Hartree–Fock": 1.886, "MP2": 1.838, "CCSD(T)": 1.853, "ZBL": 2.62, "Kr–C": 2.333, "Molière": 2.35}, "formulas'_errors_in_%_of_r²SCAN's_distance": {"ZBL": 43.2, "Kr–C": 27.6, "Molière": 28.5}, "of_the_methods_but_Hartree–Fock": {"spread_in_%_of_r²SCAN's_distance": 3.2, "against_ZBL": "all stop the atoms closer together"}}, {"energy_eV": 3, "distance_Å": {"r²SCAN": 1.736, "LDA": 1.709, "PBE0": 1.742, "ωB97M-V": 1.745, "Hartree–Fock": 1.783, "MP2": 1.741, "CCSD(T)": 1.753, "ZBL": 2.178, "Kr–C": 2.011, "Molière": 2.048}, "formulas'_errors_in_%_of_r²SCAN's_distance": {"ZBL": 25.4, "Kr–C": 15.8, "Molière": 18.0}, "of_the_methods_but_Hartree–Fock": {"spread_in_%_of_r²SCAN's_distance": 2.6, "against_ZBL": "all stop the atoms closer together"}}, {"energy_eV": 10, "distance_Å": {"r²SCAN": 1.557, "LDA": 1.538, "PBE0": 1.56, "ωB97M-V": 1.563, "Hartree–Fock": 1.589, "MP2": 1.558, "CCSD(T)": 1.567, "ZBL": 1.743, "Kr–C": 1.667, "Molière": 1.723}, "formulas'_errors_in_%_of_r²SCAN's_distance": {"ZBL": 11.9, "Kr–C": 7.0, "Molière": 10.7}, "of_the_methods_but_Hartree–Fock": {"spread_in_%_of_r²SCAN's_distance": 1.8, "against_ZBL": "all stop the atoms closer together"}}, {"energy_eV": 30, "distance_Å": {"r²SCAN": 1.327, "LDA": 1.315, "PBE0": 1.328, "ωB97M-V": 1.33, "Hartree–Fock": 1.346, "MP2": 1.326, "CCSD(T)": 1.332, "ZBL": 1.396, "Kr–C": 1.365, "Molière": 1.435}, "formulas'_errors_in_%_of_r²SCAN's_distance": {"ZBL": 5.2, "Kr–C": 2.8, "Molière": 8.1}, "of_the_methods_but_Hartree–Fock": {"spread_in_%_of_r²SCAN's_distance": 1.3, "against_ZBL": "all stop the atoms closer together"}}, {"energy_eV": 100, "distance_Å": {"r²SCAN": 1.041, "LDA": 1.035, "PBE0": 1.041, "ωB97M-V": 1.042, "Hartree–Fock": 1.048, "MP2": 1.041, "CCSD(T)": 1.043, "ZBL": 1.065, "Kr–C": 1.054, "Molière": 1.131}, "formulas'_errors_in_%_of_r²SCAN's_distance": {"ZBL": 2.3, "Kr–C": 1.2, "Molière": 8.7}, "of_the_methods_but_Hartree–Fock": {"spread_in_%_of_r²SCAN's_distance": 0.7, "against_ZBL": "all stop the atoms closer together"}}, {"energy_eV": 300, "distance_Å": {"r²SCAN": 0.806, "LDA": 0.803, "PBE0": 0.806, "ωB97M-V": 0.807, "Hartree–Fock": 0.809, "MP2": 0.807, "CCSD(T)": 0.807, "ZBL": 0.804, "Kr–C": 0.798, "Molière": 0.869}, "formulas'_errors_in_%_of_r²SCAN's_distance": {"ZBL": -0.3, "Kr–C": -1.0, "Molière": 7.7}, "of_the_methods_but_Hartree–Fock": {"spread_in_%_of_r²SCAN's_distance": 0.4, "against_ZBL": "they disagree on the sign"}}, {"energy_eV": 1000, "distance_Å": {"r²SCAN": 0.572, "LDA": 0.571, "PBE0": 0.572, "ωB97M-V": 0.573, "Hartree–Fock": 0.574, "MP2": 0.573, "CCSD(T)": 0.573, "ZBL": 0.561, "Kr–C": 0.56, "Molière": 0.605}, "formulas'_errors_in_%_of_r²SCAN's_distance": {"ZBL": -1.9, "Kr–C": -2.2, "Molière": 5.7}, "of_the_methods_but_Hartree–Fock": {"spread_in_%_of_r²SCAN's_distance": 0.4, "against_ZBL": "all stop the atoms farther apart"}}, {"energy_eV": 3000, "distance_Å": {"r²SCAN": 0.3885, "LDA": 0.3879, "PBE0": 0.3884, "ωB97M-V": 0.3886, "Hartree–Fock": 0.3889, "MP2": 0.3887, "CCSD(T)": 0.3887, "ZBL": 0.3838, "Kr–C": 0.383, "Molière": 0.3992}, "formulas'_errors_in_%_of_r²SCAN's_distance": {"ZBL": -1.2, "Kr–C": -1.4, "Molière": 2.7}, "of_the_methods_but_Hartree–Fock": {"spread_in_%_of_r²SCAN's_distance": 0.2, "against_ZBL": "all stop the atoms farther apart"}}]}, "momentum_transfer_cross_section": {"about": "The classical scattering integral of 1 − cos θ over the impact area, at that energy in the centre-of-mass frame, by our own quadrature. A calculated curve counts only where it's positive, so the pair's attraction is left out. The nuclear stopping is the energy that the moving atom loses to one at rest, integrated over the impact area, and so is that area times half its loss in a head-on collision. It's for the elements' mean masses, and leaves out electronic stopping.", "values": [{"energy_eV": 100, "area_Å²": {"r²SCAN": 4.02, "LDA": 3.97, "PBE0": 4.02, "ωB97M-V": 4.03, "Hartree–Fock": 4.09, "MP2": 4.01, "CCSD(T)": 4.04, "ZBL": 4.21, "Kr–C": 4.1, "Molière": 4.66}, "formulas'_errors_in_%_of_r²SCAN's_area": {"ZBL": 4.6, "Kr–C": 2.1, "Molière": 16.0}, "nuclear_stopping": {"Cl on Cd": {"energy_in_the_laboratory_eV": 132, "eV_Å²": {"r²SCAN": 193.0, "ZBL": 202.0}}, "Cd on Cl": {"energy_in_the_laboratory_eV": 417, "eV_Å²": {"r²SCAN": 611.0, "ZBL": 640.0}}}}, {"energy_eV": 300, "area_Å²": {"r²SCAN": 2.44, "LDA": 2.42, "PBE0": 2.44, "ωB97M-V": 2.44, "Hartree–Fock": 2.46, "MP2": 2.44, "CCSD(T)": 2.45, "ZBL": 2.47, "Kr–C": 2.43, "Molière": 2.86}, "formulas'_errors_in_%_of_r²SCAN's_area": {"ZBL": 1.1, "Kr–C": -0.3, "Molière": 17.1}, "nuclear_stopping": {"Cl on Cd": {"energy_in_the_laboratory_eV": 395, "eV_Å²": {"r²SCAN": 351.0, "ZBL": 355.0}}, "Cd on Cl": {"energy_in_the_laboratory_eV": 1251, "eV_Å²": {"r²SCAN": 1110.0, "ZBL": 1130.0}}}}, {"energy_eV": 1000, "area_Å²": {"r²SCAN": 1.31, "LDA": 1.3, "PBE0": 1.31, "ωB97M-V": 1.31, "Hartree–Fock": 1.31, "MP2": 1.31, "CCSD(T)": 1.31, "ZBL": 1.26, "Kr–C": 1.25, "Molière": 1.48}, "formulas'_errors_in_%_of_r²SCAN's_area": {"ZBL": -3.9, "Kr–C": -4.7, "Molière": 12.8}, "nuclear_stopping": {"Cl on Cd": {"energy_in_the_laboratory_eV": 1315, "eV_Å²": {"r²SCAN": 628.0, "ZBL": 603.0}}, "Cd on Cl": {"energy_in_the_laboratory_eV": 4171, "eV_Å²": {"r²SCAN": 1990.0, "ZBL": 1910.0}}}}, {"energy_eV": 3000, "area_Å²": {"r²SCAN": 0.636, "LDA": 0.634, "PBE0": 0.636, "ωB97M-V": 0.636, "Hartree–Fock": 0.638, "MP2": 0.637, "CCSD(T)": 0.637, "ZBL": 0.616, "Kr–C": 0.614, "Molière": 0.695}, "formulas'_errors_in_%_of_r²SCAN's_area": {"ZBL": -3.1, "Kr–C": -3.4, "Molière": 9.3}, "nuclear_stopping": {"Cl on Cd": {"energy_in_the_laboratory_eV": 3946, "eV_Å²": {"r²SCAN": 915.0, "ZBL": 887.0}}, "Cd on Cl": {"energy_in_the_laboratory_eV": 12513, "eV_Å²": {"r²SCAN": 2900.0, "ZBL": 2810.0}}}}]}, "electronic_states": {"about": "In r²SCAN. The screening is the energy as a share of the bare nuclei's repulsion. The spin is the excess of electrons with one spin over those with the other, or 2S. Where S² is well over S(S + 1), the determinant mixes several spin states, and its spin needn't be the true ground state's. Other methods' spins are given where their lowest configuration's differs. A dipole is positive if the second atom's end is. The next configuration's energy is over the lowest's, and is given only where one that was run lies within 1 eV. It has to differ in its numbers of σ, π, δ or φ electrons, or of doubly filled orbitals.", "values": [{"distance_Å": 0.25, "screening": 0.184, "electrons": "25 σ, 28 π, 12 δ", "spin": 1, "S²": 0.75, "highest_filled_level_eV": -8.14, "dipole_D": -0.46, "starts_tried": 8}, {"distance_Å": 0.3, "screening": 0.147, "electrons": "25 σ, 28 π, 12 δ", "spin": 1, "S²": 0.76, "highest_filled_level_eV": -7.13, "dipole_D": -0.52, "starts_tried": 10}, {"distance_Å": 0.35, "screening": 0.118, "electrons": "26 σ, 28 π, 11 δ", "spin": 1, "S²": 0.76, "highest_filled_level_eV": -5.35, "dipole_D": -1.88, "starts_tried": 16}, {"distance_Å": 0.4, "screening": 0.0943, "electrons": "28 σ, 28 π, 9 δ", "spin": 1, "S²": 0.75, "highest_filled_level_eV": -3.51, "dipole_D": -3.54, "spin_in_other_methods": {"Hartree–Fock": 3}, "next_configuration_eV": 0.15, "starts_tried": 17}, {"distance_Å": 0.45, "screening": 0.0765, "electrons": "28 σ, 28 π, 9 δ", "spin": 1, "S²": 0.75, "highest_filled_level_eV": -0.54, "dipole_D": -2.98, "next_configuration_eV": 0.81, "starts_tried": 11}, {"distance_Å": 0.5, "screening": 0.063, "electrons": "28 σ, 29 π, 8 δ", "spin": 1, "S²": 0.76, "highest_filled_level_eV": -2.06, "dipole_D": -2.77, "next_configuration_eV": 0.86, "starts_tried": 8}, {"distance_Å": 0.6, "screening": 0.0443, "electrons": "29 σ, 28 π, 8 δ", "spin": 1, "S²": 0.75, "highest_filled_level_eV": -2.02, "dipole_D": -2.36, "next_configuration_eV": 0.03, "starts_tried": 8}, {"distance_Å": 0.7, "screening": 0.031, "electrons": "29 σ, 28 π, 8 δ", "spin": 1, "S²": 0.75, "highest_filled_level_eV": -3.48, "dipole_D": -0.39, "starts_tried": 6}, {"distance_Å": 0.8, "screening": 0.0211, "electrons": "29 σ, 28 π, 8 δ", "spin": 1, "S²": 0.75, "highest_filled_level_eV": -3.41, "dipole_D": 0.47, "starts_tried": 6}, {"distance_Å": 0.9, "screening": 0.0145, "electrons": "29 σ, 28 π, 8 δ", "spin": 1, "S²": 0.75, "highest_filled_level_eV": -3.58, "dipole_D": 0.31, "starts_tried": 6}, {"distance_Å": 1.0, "screening": 0.0102, "electrons": "29 σ, 28 π, 8 δ", "spin": 1, "S²": 0.76, "highest_filled_level_eV": -3.7, "dipole_D": 0.14, "starts_tried": 6}, {"distance_Å": 1.1, "screening": 0.00728, "electrons": "29 σ, 28 π, 8 δ", "spin": 1, "S²": 0.76, "highest_filled_level_eV": -3.81, "dipole_D": 0.03, "starts_tried": 6}, {"distance_Å": 1.2, "screening": 0.00524, "electrons": "29 σ, 28 π, 8 δ", "spin": 1, "S²": 0.75, "highest_filled_level_eV": -3.94, "dipole_D": -0.03, "starts_tried": 6}, {"distance_Å": 1.3, "screening": 0.00373, "electrons": "29 σ, 28 π, 8 δ", "spin": 1, "S²": 0.75, "highest_filled_level_eV": -4.11, "dipole_D": -0.03, "starts_tried": 6}, {"distance_Å": 1.4, "screening": 0.00259, "electrons": "29 σ, 28 π, 8 δ", "spin": 1, "S²": 0.75, "highest_filled_level_eV": -4.31, "dipole_D": 0.03, "starts_tried": 6}, {"distance_Å": 1.5, "screening": 0.00172, "electrons": "29 σ, 28 π, 8 δ", "spin": 1, "S²": 0.75, "highest_filled_level_eV": -4.51, "dipole_D": 0.16, "starts_tried": 6}, {"distance_Å": 1.6, "screening": 0.00107, "electrons": "29 σ, 28 π, 8 δ", "spin": 1, "S²": 0.75, "highest_filled_level_eV": -4.7, "dipole_D": 0.35, "starts_tried": 6}, {"distance_Å": 1.8, "screening": 0.000237, "electrons": "29 σ, 28 π, 8 δ", "spin": 1, "S²": 0.75, "highest_filled_level_eV": -5.06, "dipole_D": 0.93, "starts_tried": 5}, {"distance_Å": 2.0, "screening": -0.00019, "electrons": "29 σ, 28 π, 8 δ", "spin": 1, "S²": 0.75, "highest_filled_level_eV": -5.4, "dipole_D": 1.72, "starts_tried": 5}, {"distance_Å": 2.2, "screening": -0.000383, "electrons": "29 σ, 28 π, 8 δ", "spin": 1, "S²": 0.75, "highest_filled_level_eV": -5.74, "dipole_D": 2.65, "starts_tried": 6}]}, "convergence_with_the_basis": [{"distance_Å": 0.4, "r²SCAN_eV": {"double_zeta": 2794.0, "triple_zeta": 2770.7, "quadruple_zeta": 2767.3}, "triple_over_quadruple_in_%": 0.1}, {"distance_Å": 0.8, "r²SCAN_eV": {"double_zeta": 314.0, "triple_zeta": 309.5, "quadruple_zeta": 308.9}, "triple_over_quadruple_in_%": 0.2}, {"distance_Å": 1.3, "r²SCAN_eV": {"double_zeta": 34.64, "triple_zeta": 33.7, "quadruple_zeta": 33.58}, "triple_over_quadruple_in_%": 0.4}, {"distance_Å": 1.8, "r²SCAN_eV": {"double_zeta": 1.657, "triple_zeta": 1.545, "quadruple_zeta": 1.529}, "triple_over_quadruple_in_%": 1.1}], "against_VASP": {"about": "How close VASP's PAW files can come. These are other runs than those above: r²SCAN without spin and with Fermi smearing of 0.3 eV, for the pair and its atoms, so that both codes treat spin and occupations alike. The values are free energies. VASP had its PBE-made files, a cubic box of 11 Å and the stated cutoff. Its error is against PySCF with all electrons, and includes those of its frozen cores, its overlapping spheres, its cutoff and its box, and that of PySCF's basis. The box's reached 3.5% in tests with Cs, at 3 eV. VASP's error is given as a percentage only where the all-electron repulsion is over 3 eV. A null is a run that didn't converge or finish, as VASP's may not where its spheres overlap far.", "values": [{"distance_Å": 0.9, "all_electrons_eV": 189.1, "VASP_eV": {"Cl and Cd at 400 eV": 161.6, "Cl_h and Cd_sv_GW at 900 eV": 158.6}, "error_in_%": {"Cl and Cd at 400 eV": -14.5, "Cl_h and Cd_sv_GW at 900 eV": -16.2}}, {"distance_Å": 1.0, "all_electrons_eV": 119.7, "VASP_eV": {"Cl and Cd at 400 eV": 112.1, "Cl_h and Cd_sv_GW at 900 eV": 107.4}, "error_in_%": {"Cl and Cd at 400 eV": -6.3, "Cl_h and Cd_sv_GW at 900 eV": -10.3}}, {"distance_Å": 1.1, "all_electrons_eV": 77.93, "VASP_eV": {"Cl and Cd at 400 eV": 77.91, "Cl_h and Cd_sv_GW at 900 eV": 73.65}, "error_in_%": {"Cl and Cd at 400 eV": 0.0, "Cl_h and Cd_sv_GW at 900 eV": -5.5}}, {"distance_Å": 1.2, "all_electrons_eV": 51.45, "VASP_eV": {"Cl and Cd at 400 eV": 53.35, "Cl_h and Cd_sv_GW at 900 eV": 50.21}, "error_in_%": {"Cl and Cd at 400 eV": 3.7, "Cl_h and Cd_sv_GW at 900 eV": -2.4}}, {"distance_Å": 1.3, "all_electrons_eV": 33.88, "VASP_eV": {"Cl and Cd at 400 eV": 35.68, "Cl_h and Cd_sv_GW at 900 eV": 33.56}, "error_in_%": {"Cl and Cd at 400 eV": 5.3, "Cl_h and Cd_sv_GW at 900 eV": -1.0}}, {"distance_Å": 1.4, "all_electrons_eV": 21.92, "VASP_eV": {"Cl and Cd at 400 eV": 23.19, "Cl_h and Cd_sv_GW at 900 eV": 21.79}, "error_in_%": {"Cl and Cd at 400 eV": 5.8, "Cl_h and Cd_sv_GW at 900 eV": -0.6}}, {"distance_Å": 1.5, "all_electrons_eV": 13.71, "VASP_eV": {"Cl and Cd at 400 eV": 14.53, "Cl_h and Cd_sv_GW at 900 eV": 13.62}, "error_in_%": {"Cl and Cd at 400 eV": 5.9, "Cl_h and Cd_sv_GW at 900 eV": -0.7}}, {"distance_Å": 1.6, "all_electrons_eV": 8.105, "VASP_eV": {"Cl and Cd at 400 eV": 8.608, "Cl_h and Cd_sv_GW at 900 eV": 8.032}, "error_in_%": {"Cl and Cd at 400 eV": 6.2, "Cl_h and Cd_sv_GW at 900 eV": -0.9}}, {"distance_Å": 1.8, "all_electrons_eV": 1.79, "VASP_eV": {"Cl and Cd at 400 eV": 1.965, "Cl_h and Cd_sv_GW at 900 eV": 1.748}}, {"distance_Å": 2.0, "all_electrons_eV": -0.892, "VASP_eV": {"Cl and Cd at 400 eV": -0.825, "Cl_h and Cd_sv_GW at 900 eV": -0.912}}, {"distance_Å": 2.2, "all_electrons_eV": -1.852, "VASP_eV": {"Cl and Cd at 400 eV": -1.817, "Cl_h and Cd_sv_GW at 900 eV": -1.859}}]}, "notes_on_the_results": {"doubts": ["At 0.45 Å the outermost electron's level is bound by under 1 eV, if at all, so the basis may hold it too tightly."]}, "run_times": ["a free atom's levels in PySCF, in r²SCAN and then Hartree–Fock, to choose its frozen core, 2 runs (1 atoms): 2 to 3 s each on 16 vCPUs (AMD EPYC).", "all-electron runs of a free atom in PySCF: a search of its configurations in r²SCAN, and then LDA, PBE0, ωB97M-V, Hartree–Fock, MP2 and CCSD(T), 2 runs (1 atoms): 6 to 22 s each on 16 vCPUs (AMD EPYC).", "all-electron runs of the pair at each distance in PySCF: a search of its configurations in r²SCAN, and then LDA, PBE0, ωB97M-V, Hartree–Fock, MP2 and CCSD(T) (2 atoms): 1,050 s on 32 vCPUs (AMD EPYC).", "a search of the pair's configurations, in all-electron Hartree–Fock in PySCF (2 atoms): 213 s on 16 vCPUs (AMD EPYC).", "all-electron r²SCAN single points without spin in PySCF, of the pair and its atoms (2 atoms): 72 s on 16 vCPUs (Intel Xeon)."]}